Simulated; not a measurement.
{"formula": "K2ZnZr2F12·6H2O", "space_group": "P2_1/c", "property": "band gap", "method": {"name": "HSE06, without phonons or spin–orbit coupling, but for the values that name the coupling", "program": "dft"}, "structure": {"cell": {"a": 6.57, "b": 9.984, "c": 12.905, "beta": 113.98}, "sites": [["K", "4e", 0.384, 0.2196, 0.416], ["Zn", "2a", 0, 0, 0], ["Zr", "4e", 0.1879, 0.0149, 0.648], ["O", "4e", 0.0888, 0.6178, 0.6471], ["O", "4e", 0.1847, 0.6282, 0.4389], ["O", "4e", 0.2853, 0.1172, 0.0715], ["H", "4e", 0.0823, 0.6949, 0.3893], ["H", "4e", 0.1179, 0.5706, 0.7178], ["H", "4e", 0.1943, 0.6921, 0.6637], ["H", "4e", 0.2383, 0.5751, 0.3914], ["H", "4e", 0.269, 0.1832, 0.1236], ["H", "4e", 0.4163, 0.0634, 0.1169], ["F", "4e", 0.0349, 0.6161, 0.005], ["F", "4e", 0.0784, 0.033, 0.319], ["F", "4e", 0.1588, 0.2124, 0.6902], ["F", "4e", 0.3496, 0.6641, 0.1943], ["F", "4e", 0.3585, 0.0275, 0.824], ["F", "4e", 0.4266, 0.0698, 0.6002]], "relaxed_in": "r²SCAN", "starting_structure": "a measured one from the Crystallography Open Database"}, "values": {"band_gap_eV": 7.58, "gap_type": "direct", "valence_top_at": "Γ", "conduction_bottom_at": "Γ", "least_direct_gap_eV": 7.58, "band_gap_with_spin_orbit_eV": 7.58}, "ground_state": {"method": "r²SCAN", "program": "dft", "energy_above_hull_meV_per_atom": 0, "band_gap_eV": 5.99, "magnetic_order": "none"}, "notes_on_the_results": {"notes": ["Spin–orbit coupling doesn't change the gap in r²SCAN on this structure, and so is taken not to change HSE06's."], "on_the_method": {"known_error": "In our tests on 19 crystals other than halides to which it gave over 6 eV, HSE06 missed the measured gap, mostly an edge of absorption, by 0.65 eV on average, and was usually too narrow."}}, "run_times": {"this_property": ["HSE06 single point with band energies (70 atoms, 12 k-points, bands at 6 k-points): 38 s on 32 vCPUs (AMD EPYC).", "r²SCAN+SOC single point with band energies (70 atoms, 16 k-points, with a search for the band edges over many further k-points): 62 s on 16 vCPUs (AMD EPYC).", "Together these used 37 vCPU-minutes.", "Of these, the runs added for a study of the band edges with spin–orbit coupling (methods run: r²SCAN+SOC) used 17 vCPU-minutes.", "A calculation may also rest on runs that weren't added for it."]}}